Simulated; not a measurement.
{"formula": "V", "space_group": "Im-3m", "property": "relaxed structure and ground state", "method": {"name": "vdW-DF3-opt2", "program": "VASP 6.6.1", "in_general": "The crystal is relaxed with density functional theory in VASP, a plane-wave PAW code, using vdW-DF3-opt2, a nonlocal van der Waals functional, with spin. DFT starts from a learned potential's guess (PET-MAD or PET-OMat) where that lies near the starting structure, and from the starting structure too where the guess goes far. A few collinear magnetic orders are tried wherever a moment survives, and the relaxation keeps the starting symmetry unless such an order lowers it. All this is at 0 K, for perfectly ordered crystals, without zero-point energy, spin–orbit coupling or a Hubbard U. VASP gives the energies, forces and stresses, and our own optimiser moves the atoms and the cell, with the stress corrected for the finite cutoff."}, "structure": {"cell": {"a": 2.971}, "sites": [["V", "2a", 0, 0, 0]], "relaxed_in": "vdW-DF3-opt2", "starting_structure": "a measured one from the Crystallography Open Database", "before_relaxation": {"space_group": "Im-3m", "cell": {"a": 3.026}, "sites": [["V", "2a", 0, 0, 0]]}}, "values": {"volume_Å3_per_atom": 13.11, "density_g_per_cm3": 6.45, "formation_energy_eV_per_atom": 0.0, "band_gap_eV": 0.0, "magnetic_order": "none"}, "measured": ["Measured at 300 K: a = 3.026 Å (Evans et al., Inorganic Chemistry, 2009; COD 4302557). The relaxed volume is 5.3% smaller."], "notes_on_the_results": {"notes": ["Relaxed V: space group Im-3m, 1 atom in the primitive cell, 13.11 Å³ per atom, 6.45 g/cm³", "Neighbours: V has 14 V (8 at 2.57 and 6 at 2.97 Å).", "Formation energy: 0.000 eV per atom, from bcc V (space group Im-3m).", "Magnetism: no moments. No lower state came from starting with parallel or opposed spins.", "Band gap (vdW-DF3-opt2): none, so it is a metal. The density of states at the Fermi level, averaged over about 0.1 eV, is 1.78 per eV per atom."]}, "run_times": {"this_calculation": ["VASP, vdW-DF3-opt2 single point, 7 runs (light settings): from 7 s (1 atom, 15×15×15 k-mesh) to 22 s (2 atoms, 2,048 k-points, spin-polarised) on 16 vCPUs, summing to 91 s.", "The learned potential PET-OMat, finite-difference Hessian to precondition DFT's relaxation, 2 runs (1 atom): 10 to 11 s each on 4 vCPUs (AMD EPYC).", "VASP, vdW-DF3-opt2 relaxation, 2 runs (1 atom, 3 steps): 28 s (15×15×15 k-mesh) and 35 s (21×21×21 k-mesh) on 16 vCPUs.", "VASP, vdW-DF3-opt2 single point with band energies (1 atom, 15×15×15 k-mesh, bands at 256 k-points): 17 s on 16 vCPUs (Intel Xeon).", "Together these used 47 vCPU-minutes."]}}